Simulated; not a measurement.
{"formula": "Cs3Y(PO4)2", "space_group": "P2_1", "property": "doping limits", "method": {"name": "r²SCAN supercells of the charged native defects, at one k-point, corrected for their size, and set against HSE06's band edges", "program": "VASP 6.6.1, with our DFT code for the band edges and the permittivity, and pydefect 0.10.1 for the correction", "known_error": "Where two crystals' limits differed by 0.75 eV or more, the one with the lower value had reached the higher measured carrier density in 26 of 26 p-type pairs, mostly against three oxides, and 36 of 47 n-type ones, and in wide gaps the limits can be too hopeful by 0.7 eV or more."}, "notes": ["A limit is the Fermi level at which the first of these native defects costs nothing, and says nothing of whether a dopant dissolves or is shallow.", "Aligned by the mean electrostatic potential, HSE06's valence-band top lies 0.81 eV below r²SCAN's, and its conduction-band bottom 0.16 eV above r²SCAN's, whose gap is 5.28 eV with the supercell's settings. HSE06 can make a gap this wide too narrow, and both limits too hopeful. In our tests the limits were up to 0.7 eV too hopeful in main-group oxides and nitrides, and the gaps fell shortest in salts, while those of titanates and a tantalate were about right. The chemical potentials are bounded by the crystal's competing phases, calculated in our DFT code with r²SCAN at 0 K, and by O₂ at 1000 K and 1 bar, with free energies from CODATA and the NIST-JANAF tables. Any lower form of its own formula is ignored.", "The remaining notes are on the crystal's structure and ground state.", "The gap in r²SCAN is typically 20 to 30% too narrow, by our tests."], "structure": {"cell": {"a": 10.253, "b": 10.378, "c": 10.591, "beta": 107.64}, "sites": [["Cs", "2a", 0.0099, 0, 0.2952], ["Cs", "2a", 0.0315, 0.35, 0.1659], ["Cs", "2a", 0.2728, 0.0624, 0.0662], ["Cs", "2a", 0.2811, 0.4776, 0.5184], ["Cs", "2a", 0.332, 0.5965, 0.9572], ["Cs", "2a", 0.4768, 0.8974, 0.7207], ["Y", "2a", 0.1587, 0.1453, 0.6628], ["Y", "2a", 0.3428, 0.79, 0.3361], ["P", "2a", 0.0978, 0.6704, 0.1491], ["P", "2a", 0.1334, 0.7984, 0.5762], ["P", "2a", 0.3627, 0.1351, 0.4261], ["P", "2a", 0.3991, 0.2735, 0.8464], ["O", "2a", 0.0119, 0.2486, 0.4992], ["O", "2a", 0.0228, 0.1529, 0.7928], ["O", "2a", 0.0565, 0.616, 0.0089], ["O", "2a", 0.1149, 0.9369, 0.6248], ["O", "2a", 0.1422, 0.8146, 0.1547], ["O", "2a", 0.201, 0.7119, 0.6939], ["O", "2a", 0.2185, 0.8039, 0.4783], ["O", "2a", 0.2282, 0.6024, 0.2411], ["O", "2a", 0.2672, 0.3391, 0.7559], ["O", "2a", 0.2795, 0.1238, 0.5238], ["O", "2a", 0.2908, 0.2207, 0.3088], ["O", "2a", 0.3634, 0.1266, 0.8314], ["O", "2a", 0.3854, 0.9982, 0.3764], ["O", "2a", 0.434, 0.3152, 0.9904], ["O", "2a", 0.4785, 0.8002, 0.2072], ["O", "2a", 0.4942, 0.6908, 0.4988]], "relaxed_in": "r²SCAN", "starting_structure": "a measured one from the Crystallography Open Database"}, "values": {"host_band_gap_eV": 6.26, "p_type_limit_above_valence_band_eV": null, "n_type_limit_below_conduction_band_eV": null, "growth_for_these_limits": "the best for each doping"}, "ground_state": {"method": "r²SCAN", "program": "our DFT code", "energy_above_hull_meV_per_atom": 0, "magnetic_order": "none"}, "notes_on_the_results": {"notes": ["The limits are from vacancies of Cs, Y, P and O; the vacancy of a whole PO₄ ion; interstitial Cs, Y, P and O; the antisites O on Cs, O on Y, O on P, Cs on O, Y on O, Y on Cs, P on O, P on Y, Cs on Y and Y on P. Of the sites of Cs, P and O, only three each were calculated. Net charges are in brackets, with any spin. With its electrons paired, each is taken at its usual charges, or, if it has none, at growing charges of both signs, up to one that is too great for it, and beyond 4 only as far as its ions' full charges lead. Unpaired electrons are tried where one of those states has a level for them. A listed state needn't be the defect's stable one anywhere in the gap, and at a high charge may include carriers that the host traps beside it. No molecular ion was calculated as an interstitial. The supercell has 56 atoms, and its images lie 10.3 Å apart. There, at one mean-value k-point, away from Γ, VASP relaxed 215 defect structures with PBEsol, and then, with r²SCAN, each defect's best at each charge that it held. A relaxation stops, often at its first step in the second functional, once it is predicted to gain under 4 meV more in the first or 8 meV in the second, and that gain is counted. One that runs out of steps may have up to 50 meV left. The size correction (after Kumagai and Oba) uses a static permittivity of 7.4 to 8.8 by axis.", "p-type limit: not settled, since the whole cell rearranged around one form of the PO₄ vacancy (3+) and one form of Cs on O (3+), which might pin first. The structures that did settle put it at 0.88 eV or more, counted from the valence-band top into the gap. With the Fermi level at that value, the O vacancy (2+) costs nothing. This is with chemical potentials, counted from the elements at 0 K, of −2.92 eV for Cs, −9.41 eV for Y, −6.04 eV for P and −1.10 eV for O, in equilibrium with O₂ gas at 1000 K and 1 bar, solid CsPO₃ from the Materials Project and solid Cs₅P₃O₁₀ (structure by analogy).", "In that growth, with the Fermi level at the valence-band top, the formation energies, in the order in which the donors would pin it, are −1.75 eV for the O vacancy (2+), −0.79 eV for interstitial Cs (+), −1.02 eV for Y on Cs (2+), −1.43 eV for the PO₄ vacancy (3+), 0.06 eV for interstitial Y (3+), 0.17 eV for Cs on O (3+), 1.05 eV for Y on O (5+), 0.54 eV for P on Y (2+), 0.99 eV for Cs on O (2+, spin 1/2), 1.90 eV for the PO₄ vacancy (2+, spin 1/2), 4.47 eV for Y on O (3+), 2.99 eV for interstitial Y (2+, spin 1/2), 7.12 eV for O on P (3+), 7.87 eV for P on O (3+), 3.06 eV for the O vacancy (+, spin 1/2), 3.13 eV for Cs on O (+), 6.31 eV for P on O (2+, spin 1/2), 3.18 eV for P on Y (+, spin 1/2), 7.19 eV for O on P (2+, spin 1/2), 7.40 eV for Y on O (2+, spin 1/2), 3.83 eV for Y on Cs (+, spin 1/2), 4.23 eV for O on Cs (+), 7.80 eV for O on P (+), 8.31 eV for P on O (+) and 11.66 eV for Y on O (+, spin 1). Where a defect costs more at a greater charge, by these energies it never takes that charge with the Fermi level in the gap. For a lower form of interstitial Y (3+), interstitial P (5+), a lower form of Y on O (+, spin 1), a lower form of Y on O (3+), a lower form of Y on O (5+), Y on O (4+), a lower form of P on O (3+), P on O (5+) and a lower form of P on Y (2+) there is only a rough estimate from PBEsol, by which each would pin the Fermi level later. Around the O vacancy (2+), one P atom nearby moves 1.3 Å away from the site, and then has 4 O at 1.50 to 1.67 Å.", "n-type limit: not settled, since the whole cell rearranged around the Y vacancy (3−) and Cs on Y (2−), which might pin first. The structures that did settle put it at 1.10 eV or more, counted from the conduction-band bottom into the gap. With the Fermi level at that value, the Cs vacancy (−) costs nothing. This is with chemical potentials, counted from the elements at 0 K, of −0.72 eV for Cs, −3.65 eV for Y, −0.54 eV for P and −4.02 eV for O, in equilibrium with solid Cs₃PO₄ from the Materials Project, solid Cs₂P₃ from the Materials Project and solid Y₂O₃ from the Materials Project.", "In that growth, with the Fermi level at the conduction-band bottom, the formation energies, in the order in which the acceptors would pin it, are −1.10 eV for the Cs vacancy (−), −0.48 eV for P on O (−), 0.35 eV for Y on P (2−), 1.03 eV for Y on P (3−, spin 1/2), 0.78 eV for O on Cs (2−, spin 1/2), 0.92 eV for interstitial O (2−), 6.27 eV for Cs on O (3−), 4.44 eV for Cs on O (2−, spin 3/2), 2.22 eV for interstitial O (−, spin 1/2), 7.91 eV for O on P (3−), 8.86 eV for Y on O (3−, spin 1), 3.79 eV for Cs on O (−, spin 1), 3.85 eV for Y on P (−, spin 1/2), 7.98 eV for Y on O (2−, spin 3/2), 4.13 eV for O on Cs (−), 10.11 eV for O on P (2−, spin 1/2), 7.87 eV for Y on O (−, spin 1) and 13.81 eV for O on P (−). Where a defect costs more at a greater charge, by these energies it never takes that charge with the Fermi level in the gap. For the P vacancy (5−), a lower form of interstitial O (2−), O on Cs (3−), O on Y (−), O on Y (3−), O on Y (5−), O on P (5−), O on P (7−), O on P (4−), a lower form of Y on O (3−, spin 1) and Y on O (4−) there is only a rough estimate from PBEsol, by which each would pin the Fermi level later. Around the Cs vacancy (−), its 10 nearest O (at first 3.00 to 3.65 Å away) move about 0.05 Å outwards, and its nearest P (at first 3.54 Å away) moves by under 0.05 Å on average.", "O on Cs (3+), O on Cs (2+), O on Y (+) and P on O (7+) are left out, since each doesn't hold that charge here, and takes electrons from the valence band or from distant atoms. P on O (3−) and P on O (2−) are left out, since each doesn't hold that charge here, and gives electrons to the conduction band or to distant atoms. Whether a defect holds a charge was tested only in PBEsol or r²SCAN, so a state that is left out might be held with the Fermi level between r²SCAN's band edge and HSE06's. One of the runs for O on P (3+) gave no usable energy, so a cheaper form may have been missed. A hole or an electron in a wide orbital that is made of a band's own states is taken to move with that band's edge from r²SCAN to HSE06. The formation energies above include that change, which is 0.66 eV for Cs on O (3−)."]}, "run_times": {"this_property": ["Our DFT code, r²SCAN single point (56 atoms, 12 k-points): 16 s on 16 vCPUs (AMD EPYC).", "Our DFT code, HSE06 single point with band energies (56 atoms, 6 k-points, bands at 1 k-point): 6.7 min on 32 vCPUs (Intel Xeon).", "Our DFT code, r²SCAN single point with band energies (56 atoms, 3×3×3 k-mesh, bands at 4 k-points): 20 s on 16 vCPUs (AMD EPYC).", "Our DFT code, r²SCAN DFPT Γ-point phonons, permittivity and Born charges with their ground state (56 atoms, 12 k-points, further k-points of its own for the field's response): 5.5 min on 16 vCPUs (AMD EPYC).", "pydefect, finite-size charge corrections, 263 runs: 1 to 4 s each on 4 vCPUs, summing to 10 min.", "Our DFT code, r²SCAN DFPT permittivity and Born charges with their ground state (56 atoms, 12 k-points, further k-points of its own for the field's response): 2.5 min on 16 vCPUs (Intel Xeon).", "Our DFT code, RPA@r²SCAN dielectric matrix at one q-point with its ground state (56 atoms, 1 k-point, 4,480 empty bands, 100 eV screening cutoff): 7.6 min on 16 vCPUs (Intel Xeon).", "Our DFT code, DD-RSH-CAM single point (56 atoms, 6 k-points): 8.2 min on 32 vCPUs (Intel Xeon).", "Our DFT code, DD-RSH-CAM's screened stand-in single point with band energies (56 atoms, 6 k-points, bands at 1 k-point): 7.0 min on 32 vCPUs (Intel Xeon).", "Its runs, timed or not, include those on the perfect crystal, and any on an element, but not those behind its hull of competing phases."]}}